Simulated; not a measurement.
{"material": "amorphous Ba₃₀Si₃₀Zr₂₂La₁₈ oxide", "family": "optical oxide films and glasses", "design": {"base": "Ba", "second": "La", "second_percent": 18, "third": "Zr", "third_percent": 22, "fourth": "Si", "fourth_percent": 30}, "nominal_atomic_percent": {"Ba": 11.49, "La": 6.9, "O": 61.69, "Si": 11.49, "Zr": 8.43}, "method": "One cell of this glass, which learned potentials quenched from the melt and DFT then relaxed. One cell's values scatter about the glass's. Springs kept the hot anions from pairing. So fast a quench leaves more disorder than a real glass has, and the composition may really crystallise or unmix. VASP then calculated the cells in r²SCAN+rVV10 at one k-point, without spin. A cell counts as relaxed if no force is over 0.15 eV/Å. A learned potential proposes how the ions follow a strain or a field, and directions in which it slides are pinned. That can leave one cell's modulus a fifth too high. The moduli are Voigt's averages, an upper bound. Neighbours are counted within 1.32 times the cation's usual distance to its three nearest anions, and their means are over the cations. The mean bond length averages each kind of bond's median. The formation energy is from the elements' crystals and molecules, whose runs had their own cutoff and k-meshes, with no correction. The electrons' responses are plain r²SCAN's. The spectrum is of independent electrons on a finer mesh, with the empty bands raised by HSE06's shift. Tauc's line is fitted where α is 30,000 to 200,000 per cm, and no gap is given where it ends well below the cells' lowest transitions. The index is at 633 nm, from ε∞ in a finite field, with that spectrum's dispersion.", "check_against_measurements": {"summary": "Against measurements on dense films and bulk glasses of oxides and oxynitrides, this method's mean error, and its root-mean-square error in a change, were: density 1% low and 5% (45 cases); Young's modulus 18% low and 21% (29 cases); index 1% high and 3% (34 cases); dielectric constant κ 3% low and 37% (76 cases); Tauc gap 13% low and 23% (31 cases, and 1 with no value). Over amorphous materials of all sorts, they were 1% high and 2% for 50 bond lengths, and 1% high and 13% for 53 coordination numbers. No formation energy or thermal conductivity was compared.", "properties": {"density": {"bar": "met", "least_change_taken_as_resolved": "12%"}, "Young's modulus": {"bar": "missed, with an error in a change of 21% (23% among films), against a bar of 11% and 64% for predicting no change", "least_change_taken_as_resolved": "26%"}, "refractive index": {"bar": "missed, with an error in a change of 4.1% among films, against a bar of 3.5% and 19% for predicting no change", "least_change_taken_as_resolved": "7%"}, "dielectric constant κ": {"bar": "missed, with an error in a change of 37% (45% among films), against a bar of 15% and 90% for predicting no change", "least_change_taken_as_resolved": "57%"}, "Tauc gap": {"bar": "missed, with an error in a change of 23%, against a bar of 9% and 39% for predicting no change", "least_change_taken_as_resolved": "26%"}, "mean bond length": {"bar": "missed, with an error in a change of 2.7% among films, against a bar of 2% and 22% for predicting no change", "least_change_taken_as_resolved": "4%"}, "mean coordination number": {"bar": "missed, with an error in a change of 13% (15% among films), against a bar of 10% and 69% for predicting no change", "least_change_taken_as_resolved": "17%"}}}, "atoms_in_the_cell": {"Ba": 12, "La": 8, "O": 64, "Si": 12, "Zr": 8}, "density_g_per_cm3": 4.732, "youngs_modulus_gpa": 67.756, "mean_coordination": 5.775, "mean_bond_length_angstrom": 2.342, "formation_energy_ev_per_atom": -3.388, "static_dielectric_constant": 14.518, "refractive_index": 1.826, "tauc_gap_ev": 5.506, "bulk_modulus_gpa": 62.098, "shear_modulus_gpa": 25.701, "electronic_dielectric_constant": 3.257, "hse06_gap_between_levels_at_gamma_ev": 5.062, "failures": [], "structure_from_the_learned_potential": {"cubic_cell_side_angstrom": 12.0, "positions_angstrom": {"Ba": [[8.726, 10.191, 11.457], [9.768, 5.137, 1.59], [4.528, 11.407, 11.099], [2.816, 11.382, 4.228], [0.031, 9.366, 5.449], [5.983, 6.747, 0.776], [0.203, 11.841, 1.243], [5.451, 9.779, 7.695], [10.42, 2.613, 10.371], [3.366, 2.317, 1.36], [9.072, 3.259, 6.013], [4.957, 3.81, 9.537]], "La": [[6.063, 0.612, 4.881], [2.856, 3.069, 4.964], [8.949, 10.687, 6.706], [9.883, 6.493, 9.453], [6.704, 6.387, 6.697], [1.099, 4.457, 8.118], [3.135, 6.85, 5.858], [0.911, 5.672, 11.516]], "O": [[8.408, 11.16, 8.993], [2.379, 4.613, 1.101], [10.584, 5.043, 11.205], [0.901, 9.309, 9.511], [1.938, 1.283, 6.53], [3.225, 6.098, 10.748], [7.652, 2.537, 9.935], [0.201, 6.013, 9.2], [1.067, 3.348, 10.514], [5.292, 0.38, 8.883], [3.327, 7.003, 1.87], [7.627, 9.984, 2.872], [2.07, 8.946, 7.057], [6.17, 8.999, 10.596], [0.984, 8.343, 0.011], [4.625, 4.775, 5.796], [9.232, 5.874, 6.918], [11.072, 11.561, 6.892], [9.538, 11.423, 1.898], [7.139, 4.265, 0.993], [7.713, 6.813, 10.729], [2.923, 10.903, 8.695], [1.405, 1.875, 3.412], [11.09, 2.967, 7.779], [7.431, 7.974, 8.377], [8.662, 3.34, 3.299], [10.071, 8.411, 6.862], [11.732, 4.011, 3.564], [7.627, 0.845, 6.982], [1.541, 7.654, 4.135], [6.63, 4.084, 7.372], [10.913, 6.726, 4.965], [8.221, 7.075, 2.227], [2.956, 2.166, 9.165], [0.569, 1.131, 9.193], [9.897, 10.153, 4.358], [6.882, 10.132, 5.402], [5.04, 7.752, 6.387], [4.73, 4.687, 2.315], [5.086, 2.338, 11.564], [6.43, 2.997, 4.963], [2.079, 0.986, 11.475], [4.604, 2.383, 6.807], [11.413, 10.512, 11.398], [11.446, 1.986, 5.231], [9.065, 2.001, 0.479], [5.39, 6.715, 9.393], [5.109, 10.547, 3.523], [0.25, 6.512, 2.082], [1.302, 5.118, 5.891], [6.959, 0.246, 11.219], [8.395, 7.479, 5.023], [6.221, 8.032, 3.696], [3.383, 8.421, 9.278], [4.124, 1.581, 3.864], [3.185, 5.941, 8.141], [1.399, 9.976, 2.54], [10.954, 1.731, 2.592], [8.391, 0.269, 4.021], [4.357, 11.642, 6.254], [2.555, 5.164, 3.666], [7.017, 5.561, 4.044], [6.78, 1.83, 2.115], [10.709, 8.19, 10.612]], "Si": [[9.715, 7.113, 5.982], [8.941, 10.857, 3.307], [6.72, 7.698, 9.814], [6.385, 9.66, 3.914], [11.892, 2.39, 3.725], [3.25, 5.389, 2.21], [1.678, 1.855, 10.164], [5.599, 3.558, 6.249], [3.706, 6.816, 9.409], [7.557, 7.046, 3.663], [0.014, 9.117, 10.89], [2.224, 9.408, 8.592]], "Zr": [[3.56, 0.682, 7.719], [0.497, 5.808, 4.088], [7.018, 2.164, 11.932], [7.261, 0.759, 8.992], [1.553, 8.09, 2.044], [11.981, 1.248, 7.169], [6.658, 3.811, 2.867], [8.94, 1.541, 2.399]]}}, "structure_relaxed_by_dft": {"cubic_cell_side_angstrom": 11.939, "positions_angstrom": {"Ba": [[8.672, 10.114, 11.432], [9.707, 5.109, 1.57], [4.531, 11.321, 11.086], [2.742, 11.373, 4.259], [0.041, 9.331, 5.415], [5.947, 6.703, 0.73], [0.196, 11.789, 1.198], [5.398, 9.762, 7.685], [10.368, 2.624, 10.309], [3.327, 2.285, 1.367], [9.017, 3.241, 5.969], [4.992, 3.817, 9.535]], "La": [[6.044, 0.595, 4.858], [2.84, 3.071, 4.945], [8.874, 10.532, 6.723], [9.859, 6.48, 9.368], [6.66, 6.377, 6.671], [1.141, 4.386, 8.075], [3.122, 6.836, 5.823], [0.92, 5.659, 11.458]], "O": [[8.276, 11.015, 8.954], [2.384, 4.588, 1.091], [10.541, 5.03, 11.132], [0.866, 9.27, 9.418], [1.913, 1.305, 6.492], [3.298, 6.065, 10.716], [7.592, 2.545, 9.901], [0.239, 5.965, 9.143], [1.05, 3.323, 10.553], [5.243, 0.425, 8.871], [3.323, 6.999, 1.845], [7.523, 9.934, 2.839], [2.106, 8.933, 6.998], [6.144, 8.934, 10.569], [0.989, 8.405, 0.01], [4.623, 4.791, 5.757], [9.177, 5.827, 6.888], [10.982, 11.469, 6.864], [9.506, 11.307, 1.903], [7.116, 4.212, 0.973], [7.694, 6.74, 10.624], [2.908, 10.877, 8.672], [1.409, 1.84, 3.394], [11.0, 2.937, 7.741], [7.437, 8.002, 8.307], [8.632, 3.293, 3.269], [10.073, 8.327, 6.865], [11.681, 3.977, 3.522], [7.563, 0.811, 6.956], [1.531, 7.619, 4.114], [6.615, 4.075, 7.354], [10.833, 6.672, 4.901], [8.176, 7.058, 2.202], [2.929, 2.278, 9.104], [0.605, 1.14, 9.129], [9.803, 9.997, 4.352], [6.801, 10.074, 5.371], [5.013, 7.763, 6.358], [4.739, 4.688, 2.304], [5.05, 2.293, 11.527], [6.412, 2.98, 4.948], [2.13, 0.939, 11.386], [4.56, 2.405, 6.784], [11.315, 10.536, 11.261], [11.369, 1.937, 5.185], [9.037, 1.926, 0.457], [5.397, 6.705, 9.258], [4.995, 10.448, 3.495], [0.263, 6.5, 2.044], [1.291, 5.074, 5.859], [6.939, 0.232, 11.168], [8.34, 7.475, 5.018], [6.152, 7.949, 3.686], [3.362, 8.393, 9.251], [4.128, 1.613, 3.847], [3.166, 5.912, 8.1], [1.345, 9.964, 2.576], [10.908, 1.703, 2.541], [8.363, 0.229, 4.019], [4.322, 11.617, 6.244], [2.552, 5.152, 3.645], [7.05, 5.501, 4.044], [6.745, 1.787, 2.122], [10.646, 8.162, 10.586]], "Si": [[9.666, 7.066, 5.95], [8.877, 10.744, 3.302], [6.719, 7.672, 9.734], [6.288, 9.583, 3.891], [11.829, 2.357, 3.688], [3.255, 5.383, 2.192], [1.692, 1.865, 10.127], [5.578, 3.558, 6.229], [3.713, 6.791, 9.355], [7.522, 7.006, 3.648], [11.935, 9.125, 10.811], [2.216, 9.384, 8.545]], "Zr": [[3.528, 0.721, 7.711], [0.491, 5.776, 4.048], [6.993, 2.155, 11.88], [7.22, 0.743, 8.966], [1.549, 8.089, 2.039], [11.89, 1.225, 7.124], [6.624, 3.763, 2.867], [8.891, 1.481, 2.382]]}}, "run_times": ["melt and quench on the learned potential PET-MAD-S 1.6 (with VASP's single points, to correct its pressure), 6 runs (97 to 104 atoms): 3,847 to 7,412 s each on 4 vCPUs (AMD EPYC, Intel Xeon).", "r²SCAN+rVV10 relaxation in VASP, 6 runs (97 to 104 atoms): 471 to 2,283 s each on 16 vCPUs (AMD EPYC, Intel Xeon).", "r²SCAN response to a field in VASP, 4 runs (97 to 104 atoms): 1,619 to 5,652 s each on 16 vCPUs (AMD EPYC, Intel Xeon).", "r²SCAN+rVV10 force constants in VASP, 4 runs (97 to 104 atoms): 1,097 to 1,646 s each on 16 vCPUs (AMD EPYC).", "r²SCAN+rVV10 elastic constants in VASP, 6 runs (97 to 104 atoms): 1,005 to 2,730 s each on 16 vCPUs (AMD EPYC).", "HSE06 levels in VASP, 4 runs (97 to 104 atoms): 403 to 542 s each on 16 vCPUs (AMD EPYC).", "r²SCAN optical spectrum in VASP, 4 runs (97 to 104 atoms): 1,519 to 3,029 s each on 16 vCPUs (AMD EPYC, Intel Xeon)."]}